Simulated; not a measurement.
{"formula": "K2Mo2O3(O2)4·4H2O", "space_group": "P-1", "property": "Bader charges", "method": {"name": "r²SCAN, with Bader's analysis of the density", "program": "our DFT code", "known_error": "In our tests on over 100 crystals, our DFT code's and VASP's mean charges of an element differed by 0.01 e in the median, and by about 0.3 e at most, in perchlorates, where our DFT code's match a calculation with all the electrons."}, "notes": ["Sites are numbered by element in the order of the structure's list, and are given only where an element's atoms differ by 0.05 e or more.", "A Bader charge is not an oxidation state: in a salt it's usually smaller, and in an alloy it also counts how the atoms share the space.", "Our own script averages the atoms' charges, and gives any maximum of the density on a bond between two like atoms of a non-metal or metalloid to those atoms.", "The remaining notes are on the crystal's structure and ground state.", "The gap in r²SCAN is typically 20 to 30% too narrow, by our tests."], "values": {"mean_charges_e": {"K": 0.9, "Mo": 2.76, "O": -0.82, "H": 0.63}, "charges_of_unlike_sites_e": {"O1": -0.55, "O2": -1.11, "O3": -0.54, "O4": -0.89, "O5": -0.89, "O6": -1.22, "O7": -0.55, "O8": -0.56, "O9": -1.23, "O10": -0.55, "O11": -0.58, "O12": -0.57, "O13": -1.24, "O14": -1.27, "O15": -0.55}, "mean_basin_volumes_Å3": {"K": 19.0, "Mo": 9.0, "O": 15.9, "H": 2.0}}, "structure": {"cell": {"a": 6.277, "b": 9.724, "c": 11.197, "alpha": 77.85, "beta": 80.02, "gamma": 73.05}, "sites": [["K", "2i", 0.2182, 0.1185, 0.3657], ["K", "2i", 0.2508, 0.2365, 0.0059], ["Mo", "2i", 0.1496, 0.0286, 0.7714], ["Mo", "2i", 0.1931, 0.6056, 0.2104], ["O", "2i", 0.0116, 0.4926, 0.8293], ["O", "2i", 0.0335, 0.2165, 0.8239], ["O", "2i", 0.0545, 0.1206, 0.6104], ["O", "2i", 0.0619, 0.0498, 0.1654], ["O", "2i", 0.1558, 0.5726, 0.367], ["O", "2i", 0.1617, 0.6499, 0.6064], ["O", "2i", 0.2044, 0.9743, 0.6095], ["O", "2i", 0.217, 0.4145, 0.173], ["O", "2i", 0.2383, 0.6481, 0.9832], ["O", "2i", 0.3433, 0.9779, 0.902], ["O", "2i", 0.4086, 0.8664, 0.824], ["O", "2i", 0.4153, 0.7194, 0.171], ["O", "2i", 0.4322, 0.2881, 0.4503], ["O", "2i", 0.4533, 0.1317, 0.6769], ["O", "2i", 0.4804, 0.4369, 0.8204], ["H", "2i", 0.1462, 0.5745, 0.6775], ["H", "2i", 0.1425, 0.6156, 0.5347], ["H", "2i", 0.2984, 0.7264, 0.932], ["H", "2i", 0.3045, 0.5638, 0.9427], ["H", "2i", 0.3278, 0.3839, 0.4366], ["H", "2i", 0.4189, 0.6936, 0.5753], ["H", "2i", 0.4319, 0.1953, 0.5959], ["H", "2i", 0.4961, 0.1875, 0.7273]], "relaxed_in": "r²SCAN", "starting_structure": "a calculated one from the Materials Project"}, "ground_state": {"method": "r²SCAN", "program": "our DFT code", "energy_above_hull_meV_per_atom": 109, "magnetic_order": "none"}, "run_times": {"this_property": ["Our DFT code, r²SCAN single point with Bader charges (54 atoms, 72 k-points): 41 s on 16 vCPUs (AMD EPYC)."]}}